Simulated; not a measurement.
{"formula": "ZrNb2Te6", "space_group": "C2/m", "property": "magnetic moments under pressure", "method": {"name": "r²SCAN+rVV10, from cells of slightly less and more volume with the shape and atoms relaxed, at 0 K", "program": "dft", "known_error": "In our tests of r²SCAN on three strongly magnetic metals, the net moment's fall with pressure was within 12% of the measured one in two of them, but three times too small in YFe₂, and in 29 crystals whose d ln m/d ln V was 1 or more, another meta-GGA found no magnetic order in half, and typically differed by a factor of two in the rest."}, "notes": ["Its molecules, chains or layers are only weakly bound to one another, so the modulus, and any slope per GPa, is rough.", "The values leave out spin–orbit coupling."], "caution": "The crystal's structure or ground state is in some doubt; see the notes after the results.", "values": {"log_moment_slope_with_log_volume": 4.0, "hydrostatic_bulk_modulus_GPa": 29.8}, "structure": {"cell": {"a": 14.952, "b": 3.741, "c": 9.527, "beta": 108.56}, "sites": [["Zr", "2a", 0, 0, 0], ["Nb", "4i", 0.3534, 0, 0.6986], ["Te", "4i", 0.0116, 0, 0.3123], ["Te", "4i", 0.2984, 0, 0.3764], ["Te", "4i", 0.3492, 0, 0.9816]], "relaxed_in": "r²SCAN+rVV10", "starting_structure": "a calculated one, made by putting other elements into a structure from the Materials Project or the Crystallography Open Database and relaxing it with the learned potential PET-OMat"}, "ground_state": {"method": "r²SCAN+rVV10", "program": "dft", "energy_above_hull_meV_per_atom": 58, "magnetic_order": "antiferromagnetic"}, "notes_on_the_results": {"notes": ["With 2% less and more volume (steps of 0.02 in ln V), and the shape and atoms relaxed, in the same magnetic order, the pressure changes by +0.64 and −0.55 GPa, which is a bulk modulus of 29.8 GPa. Each 1% of volume changes a by 0.47%, b by 0.25% and c by 0.40%, and the angles too.", "The integral of the spin density's size, which is 0.18 μB per atom, changes by −8.79% when squeezed and by +7.22% when stretched, so d ln m/d ln V is 4.00.", "The remaining notes are on the crystal's structure and ground state.", "Only some starts reach its moments, and DFT often gives such a metal moments that the real one lacks, so this one's may not be real."]}, "run_times": {"this_property": ["r²SCAN+rVV10 relaxation in a fixed cell, 11 runs (18 atoms, 192 k-points, spin-polarised): from 63 s (3 steps) to 3.9 min (5 steps) on 16 vCPUs, summing to 23 min."]}}